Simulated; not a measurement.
{"formula": "Ca4Al2Si2O11", "space_group": "C2", "property": "point defect", "of": {"defect": "Mg on Al's site"}, "method": {"name": "HSE06 supercell at one k-point, with the atoms held where r²SCAN left them after a search in PBEsol, and corrected for its size", "program": "VASP 6.6.1, with our DFT code for the band gap and the permittivities, and pydefect 0.10.1 for the correction", "known_error": "Only two deep acceptors' levels were checked, which were 0.06 and 0.13 eV deeper than measured; it binds localised holes less deeply than our study in r²SCAN, by up to 2 eV in the widest gaps."}, "notes": ["Charges from +1 to −1 were calculated, in a supercell of 76 atoms whose images lie 10.4 Å apart. There, at one mean-value k-point, away from Γ, VASP relaxed ten defect structures with PBEsol, and then, with r²SCAN, the best at each charge that the defect held. A relaxation stops, often at its first step in the second functional, once it is predicted to gain under 4 meV more in the first or 8 meV in the second, and that gain is counted. One that runs out of steps may have up to 50 meV left. The size correction (after Kumagai and Oba) uses a static permittivity of 11.6 to 19.1 by axis.", "This Mg has no valence electron left to give once the defect's charge is −1, so at +1 the further holes are on the host's atoms. Only the nearest neighbours are listed, so longer bonds may be left out.", "The remaining notes are on the crystal's structure and ground state.", "The gap in r²SCAN is typically 20 to 30% too narrow, by our tests."], "caution": "Some of these results are doubtful; see the notes after them.", "structure": {"cell": {"a": 9.146, "b": 5.206, "c": 9.125, "beta": 109.52}, "sites": [["Ca", "2a", 0, 0, 0], ["Ca", "2b", 0, 0.5685, 0.5], ["Ca", "4c", 0.2382, 0.5061, 0.2215], ["Al", "4c", 0.1277, 0.507, 0.8793], ["Si", "4c", 0.1095, 0.0157, 0.3389], ["O", "2a", 0, 0.5334, 0], ["O", "4c", 0.0163, 0.7931, 0.7535], ["O", "4c", 0.0203, 0.2893, 0.2812], ["O", "4c", 0.1662, 0.9541, 0.5193], ["O", "4c", 0.2249, 0.2251, 0.9906], ["O", "4c", 0.2483, 0.9957, 0.2622]], "relaxed_in": "r²SCAN", "starting_structure": "a calculated one from the Materials Cloud three-dimensional crystals database, as copied in the data set Massive Atomic Diversity"}, "values": {"host_band_gap_eV": 6.57, "stable_charges": [1, 0, -1], "further_charges_may_be_stable": true, "transition_levels": [{"charges": "+1/0", "above_valence_band_eV": 0.67, "below_conduction_band_eV": 5.9}, {"charges": "0/-1", "above_valence_band_eV": 0.84, "below_conduction_band_eV": 5.73}]}, "ground_state": {"method": "r²SCAN", "program": "our DFT code", "energy_above_hull_meV_per_atom": 34, "magnetic_order": "none"}, "notes_on_the_results": {"notes": ["VASP then ran HSE06 on four of the defect's structures and on the perfect cell, with the atoms held. Those are the states that were stable in r²SCAN or might become so, and the hybrid hasn't tested any other charge. The valence-band top is the perfect cell's highest level, moved by r²SCAN's step from its k-point to the true top, and the gap of 6.6 eV is HSE06's by our DFT code.", "As the Fermi level rises through the gap, the defect's charge goes from +1 to 0, then −1. (+1/0) lies 0.67 eV above the valence-band top and 5.90 eV below the conduction-band bottom. (0/−1) lies 0.84 eV above the valence-band top and 5.73 eV below the conduction-band bottom.", "Counting from the valence-band top, the study from r²SCAN's energies, in the same gap, has (0/−1) at 1.46 eV. That study's energy at a charge of 0 isn't plain r²SCAN's, whose self-interaction tends to spread a carrier. The trapped hole's energy is taken from its orbital, as calculated in the same structure without that carrier.", "At a charge of −1, it has 6 O at 1.95 to 2.05 Å, where Al had 6 O at 1.84 to 1.98 Å. At a charge of 0, with one unpaired electron and 83% of the atoms' spin on two O, it has 6 O at 1.97 to 2.05 Å, where Al had 6 O at 1.84 to 1.98 Å. At a charge of +1, it has 6 O at 1.90 to 2.05 Å, where Al had 6 O at 1.84 to 1.98 Å, and one O atom has moved 1.2 Å off its site, and two O have formed a bond of 1.51 Å.", "At a charge of +1, HSE06 leaves a force of 0.7 eV/Å, net of any in the perfect cell, on an atom, so that state might gain up to some tenths of an eV by relaxing. With self-interaction taken out, the study in r²SCAN traps a hole 1.46 eV from the valence-band top, at a charge of 0. Methods can differ by half an eV or more on such a carrier, even on one structure.", "No starting structure put a second hole into the first one's distortion, so a state with two may lie lower than any here, which would deepen its level or add one.", "The charge 0 is stable by only 0.08 eV, which is within this method's error, so it may not be stable at all. In the study in r²SCAN, the last hole at a charge of +1 is bound hardly more deeply, if at all, than one that traps itself in the perfect crystal, which gains 0.83 eV with its self-interaction avoided. So it may belong or pass to the host, and that charge may not be stable. HSE06 often makes so wide a gap too narrow, by a few tenths of an eV or, in the widest, by over 2 eV, so levels may lie further from one edge or both than is given, and one just inside the true gap may be missed."]}, "run_times": {"this_property": ["Our DFT code, r²SCAN single point (19 atoms, 64 k-points): 16 s on 4 vCPUs (AMD EPYC).", "Our DFT code, HSE06 single point with band energies (19 atoms, 24 k-points, bands at 1 k-point): 52 s on 16 vCPUs (AMD EPYC).", "Our DFT code, r²SCAN single point with band energies (19 atoms, 98 k-points, bands at 4 k-points): 20 s on 4 vCPUs (AMD EPYC).", "Our DFT code, r²SCAN DFPT Γ-point phonons, permittivity and Born charges with their ground state (19 atoms, 64 k-points, further k-points of its own for the field's response): 36 s on 16 vCPUs (AMD EPYC).", "pydefect, finite-size charge corrections, 20 runs: 2 to 5 s each on 4 vCPUs, summing to 60 s.", "Its runs, timed or not, include those on the perfect crystal, and the semilocal search for the defect's structures."]}}